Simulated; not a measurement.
{"formula": "As", "space_group": "R-3m", "property": "the elastic constants, and the bulk, shear and Young's moduli", "method": {"name": "small strains, starting from the crystal as relaxed in PBE+D3", "program": "our DFT code", "run_in": "PBE+D3", "as_run": ["Our DFT code strained the relaxed crystal, in PBE+D3."], "by_quantity": ["bulk modulus: PBE+D3, Hill's mean"], "in_general": "The cell is strained slightly along each independent direction, its atoms are relaxed, and the elastic constants are read from the stresses, in the ground state's own method and magnetic order. The moduli are Hill's means for a dense polycrystal at 0 K. They say how a perfect crystal gives at first, and nothing of when it yields or breaks. Our DFT code, VASP or ABINIT gives the forces and stresses, and our own scripts fit the constants to them. Outside our DFT code they also relax the atoms, and they correct VASP's stress for its cutoff."}, "notes": ["Our DFT code strained the relaxed crystal, in PBE+D3."], "caution": "Some of these results are doubtful; see the notes after them.", "structure": {"cell": {"a": 3.782, "c": 10.14}, "sites": [["As", "6c", 0, 0, 0.2301]], "relaxed_in": "PBE+D3", "starting_structure": "a measured one from the Crystallography Open Database"}, "values": {"bulk_modulus_in_GPa": 56, "shear_modulus_in_GPa": 42, "Young's_modulus_in_GPa": 100}, "notes_on_the_results": {"notes": ["Elastic constants in GPa (atoms relaxed under strains of about 2%, x along a and y in the plane of a and b): C₁₁ = 150, C₁₂ = 42.2, C₁₃ = 29.6, C₃₃ = 57.9, C₄₄ = 53.7, C₁₄ = −30.2.", "A polycrystal, by Hill's mean: bulk modulus 55.9 GPa, shear modulus 41.6 GPa, Young's modulus 100 GPa, Poisson's ratio 0.20. The crystal is so anisotropic that the mean is only a rough guide, since Reuss's and Voigt's bounds put the shear modulus between 33.8 and 49.5 GPa."]}, "run_times": {"this_calculation": ["Our DFT code, PBE+D3 relaxation in a fixed cell for the elastic constants, 4 runs (2 atoms, 22×22×22 k-mesh, 5 steps): 20 to 42 s each on 16 vCPUs, summing to 2.3 min."]}}